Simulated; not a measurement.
{"material": "amorphous Y₀.₆Al₀.₄O₁.₅ on InGaAs₂", "family": "amorphous insulators on silicon, germanium and other cubic channels", "design": {"channel": "InGaAs2", "host": "Y", "guest": "Al", "share": 0.4, "nitrogen": 0}, "what": "one periodic stack of amorphous Y₀.₆Al₀.₄O₁.₅ and InGaAs₂(001), with two interfaces", "formula": "Al24Ga24In24Y36As40O102", "method": "A stack is periodic, with two abrupt interfaces on InGaAs₂(001), and has no native oxide, interlayer, hydrogen or fixed charge. Both of the channel's faces end in Ga and In. The insulator has just enough extra anions to take the electrons of the faces' cut bonds. The channel is an unstrained, ordered cell of eight atoms, and not a random alloy. The insulator was melted and quenched between the faces by the learned potential PET-MAD, with every mass set to 25 u, under restraints that keep the channel whole, its back bonds free of anions, the anions apart and the film unpolarised. Then r²SCAN relaxed it for up to about eight steps at one k-point, with the channel's inner planes held, and lined up the two sides by the potentials at their atoms. The insulator's edges are medians over 6 cells of the glass alone, which PET-MAD quenched and r²SCAN relaxed. They are from PBE0 with 1/ε∞ of exact exchange, in one snapshot of PET-MAD's zero-point and 300 K vibrations. The channel's edges are HSE06's at r²SCAN's lattice, with the valence edge raised as spin–orbit coupling raises r²SCAN's. The code is our DFT code, but for the channel's lattice and spin–orbit shift and the glass's ε∞, which are VASP's.", "check_against_measurements": {"summary": "This method failed its check, against internal photoemission from one group on 12 channels and photoemission from seven groups on silicon. Between channels, a change in the insulator's conduction edge over the channel's valence edge was 0.68 eV off (root mean square), where 0.5 was allowed and predicting no change gives 0.70. A change of insulator was 0.69 eV off for electrons, against 0.64, and 0.87 for holes, against 0.92. Without silica, both were about twice as far off as predicting no change. Against internal photoemission, the conduction edges of insulators other than silica lay 0.5 eV too low on silicon, on average, and 0.5 eV too high on germanium. Barriers for holes were 0.7 eV too high on average, and Al₂O₃'s and HfO₂'s on silicon 0.9 to 2.3 eV too high. Nine of the alloy channels weren't compared, SiGe among them. The channel's gap, which the barrier for electrons subtracts, is unchecked, as are the density, the permittivity and the bonds.", "properties": {}}, "caveats": ["The potential feels no long-range field, and it sets where the ions near the interface end up, and so the interface's dipole. Melting eight pairs again in r²SCAN moved their mean barriers by up to 0.7 eV, and the standard errors leave that out.", "A stack has a gap if r²SCAN gives it over 0.3 eV at its one k-point. The others are averaged in, and the mean is unsound if they are the majority.", "By our own rule, a cell is partly crystallised if its cations' strongest Bragg peak is over half a perfect crystal's. Glassy ones have 0.15 to 0.4 of it, and some lie between.", "The hybrid's gaps of these glasses can miss those of real films by about 2 eV either way. Silica's is 9.9 eV against a measured 8.9 (Afanas'ev and Stesmans, 2000)."], "this_stack": {"electron_barrier_ev": 3.476, "hole_barrier_ev": 2.209, "r2scan_gap_at_one_k_point_ev": 1.498}, "mean_of_all_stacks": {"electron_barrier_ev": 2.941, "hole_barrier_ev": 2.744, "percent_with_a_gap": 100.0}, "partly_crystallised": false, "strongest_bragg_peak_of_the_cations": 0.224, "mean_atom_of_the_channel_faces": {"bonds_to_insulator_anions": 1.938, "bonds_to_insulator_cations": 0.125, "bonds_along_the_face": 0.0, "share_with_under_four_bonds": 0.188}, "largest_force_left_ev_angstrom": 0.148, "quench_ps": 13.8, "structure_from_learned_potential": {"lattice_angstrom": [[11.782, 0.0, 0.0], [0.0, 11.782, 0.0], [0.0, 0.0, 32.619]], "sites_fractional": [["Ga", 0.0277, 0.0045, 0.4416], ["In", 0.2177, 0.2374, 0.458], ["Ga", 0.0152, 0.5098, 0.4487], ["In", 0.2916, 0.822, 0.4475], ["Ga", 0.5045, 0.01, 0.4421], ["In", 0.7378, 0.221, 0.4503], ["Ga", 0.5214, 0.5129, 0.4568], ["In", 0.7378, 0.7342, 0.4491], ["As", 0.1212, 0.3762, 0.4058], ["As", 0.3745, 0.1394, 0.4082], ["As", 0.127, 0.8744, 0.3988], ["As", 0.3923, 0.6379, 0.4115], ["As", 0.6172, 0.3736, 0.41], ["As", 0.8921, 0.1264, 0.405], ["As", 0.6232, 0.8758, 0.4037], ["As", 0.8898, 0.6281, 0.4047], ["Ga", 0.0038, 0.2566, 0.3602], ["In", 0.2592, 0.0119, 0.3582], ["Ga", 0.9992, 0.7467, 0.3584], ["In", 0.2579, 0.5077, 0.3631], ["Ga", 0.4996, 0.2537, 0.3624], ["In", 0.7562, 0.0035, 0.3597], ["Ga", 0.5017, 0.7508, 0.3607], ["In", 0.7506, 0.4985, 0.3621], ["As", 0.1151, 0.125, 0.316], ["As", 0.385, 0.375, 0.316], ["As", 0.1151, 0.625, 0.316], ["As", 0.385, 0.875, 0.316], ["As", 0.6151, 0.125, 0.316], ["As", 0.885, 0.375, 0.316], ["As", 0.6151, 0.625, 0.316], ["As", 0.885, 0.875, 0.316], ["Ga", 0.0, 0.0, 0.2709], ["In", 0.25, 0.25, 0.2709], ["Ga", 0.0, 0.5, 0.2709], ["In", 0.25, 0.75, 0.2709], ["Ga", 0.5, 0.0, 0.2709], ["In", 0.75, 0.25, 0.2709], ["Ga", 0.5, 0.5, 0.2709], ["In", 0.75, 0.75, 0.2709], ["As", 0.1151, 0.375, 0.2257], ["As", 0.385, 0.125, 0.2257], ["As", 0.1151, 0.875, 0.2257], ["As", 0.385, 0.625, 0.2257], ["As", 0.6151, 0.375, 0.2257], ["As", 0.885, 0.125, 0.2257], ["As", 0.6151, 0.875, 0.2257], ["As", 0.885, 0.625, 0.2257], ["Ga", 0.0, 0.25, 0.1806], ["In", 0.25, 0.0, 0.1806], ["Ga", 0.0, 0.75, 0.1806], ["In", 0.25, 0.5, 0.1806], ["Ga", 0.5, 0.25, 0.1806], ["In", 0.75, 0.0, 0.1806], ["Ga", 0.5, 0.75, 0.1806], ["In", 0.75, 0.5, 0.1806], ["As", 0.1151, 0.125, 0.1354], ["As", 0.385, 0.375, 0.1354], ["As", 0.1151, 0.625, 0.1354], ["As", 0.385, 0.875, 0.1354], ["As", 0.6151, 0.125, 0.1354], ["As", 0.885, 0.375, 0.1354], ["As", 0.6151, 0.625, 0.1354], ["As", 0.885, 0.875, 0.1354], ["Ga", 0.0024, 0.0016, 0.0885], ["In", 0.2427, 0.2534, 0.0869], ["Ga", 0.0078, 0.4977, 0.0894], ["In", 0.2494, 0.7477, 0.0858], ["Ga", 0.4917, 0.0099, 0.0903], ["In", 0.7533, 0.2459, 0.0903], ["Ga", 0.4981, 0.509, 0.09], ["In", 0.7482, 0.7516, 0.0915], ["As", 0.1317, 0.3997, 0.0416], ["As", 0.3726, 0.117, 0.0413], ["As", 0.1154, 0.8798, 0.0402], ["As", 0.4026, 0.6334, 0.039], ["As", 0.6141, 0.3793, 0.0484], ["As", 0.8871, 0.1278, 0.0434], ["As", 0.6151, 0.8843, 0.0505], ["As", 0.8886, 0.637, 0.0462], ["Ga", 0.9945, 0.2818, 0.0059], ["In", 0.2834, 0.9462, 0.9883], ["Ga", 0.9715, 0.7769, 0.996], ["In", 0.3678, 0.476, 0.9827], ["Ga", 0.4751, 0.2741, 0.0061], ["In", 0.7492, 0.9894, 0.0021], ["Ga", 0.5269, 0.7686, 0.9965], ["In", 0.7744, 0.4838, 0.0092], ["O", 0.169, 0.1591, 0.7062], ["O", 0.7543, 0.2912, 0.814], ["O", 0.5168, 0.0136, 0.6198], ["Y", 0.6407, 0.3469, 0.5879], ["O", 0.9214, 0.4944, 0.5696], ["Al", 0.637, 0.1046, 0.5213], ["O", 0.0299, 0.3239, 0.7711], ["Y", 0.7425, 0.8397, 0.8345], ["O", 0.443, 0.8794, 0.97], ["Al", 0.2244, 0.6237, 0.7636], ["Y", 0.7834, 0.8555, 0.5632], ["O", 0.367, 0.9398, 0.5658], ["O", 0.3814, 0.6779, 0.88], ["Al", 0.995, 0.673, 0.6236], ["O", 0.6511, 0.5902, 0.474], ["Al", 0.9659, 0.9333, 0.7642], ["O", 0.5033, 0.4101, 0.8512], ["O", 0.4149, 0.4724, 0.4938], ["O", 0.6492, 0.9618, 0.5325], ["O", 0.6333, 0.7542, 0.5692], ["O", 0.8075, 0.2469, 0.5915], ["O", 0.561, 0.2297, 0.9612], ["O", 0.0944, 0.5615, 0.63], ["Y", 0.6542, 0.1343, 0.8321], ["O", 0.859, 0.9093, 0.7236], ["O", 0.494, 0.605, 0.8202], ["O", 0.2183, 0.8058, 0.5075], ["O", 0.2777, 0.3114, 0.9113], ["O", 0.6185, 0.6462, 0.6673], ["Al", 0.6667, 0.7111, 0.9115], ["Y", 0.4436, 0.7923, 0.8255], ["O", 0.5873, 0.9383, 0.8165], ["O", 0.0168, 0.6804, 0.9545], ["Y", 0.0254, 0.7581, 0.512], ["O", 0.7367, 0.3171, 0.7178], ["Y", 0.1955, 0.9039, 0.8886], ["Al", 0.1621, 0.6825, 0.9408], ["O", 0.1425, 0.0108, 0.5576], ["O", 0.213, 0.8167, 0.9503], ["O", 0.1887, 0.0749, 0.8457], ["O", 0.918, 0.8295, 0.7992], ["O", 0.8544, 0.638, 0.6349], ["Y", 0.7068, 0.5057, 0.7031], ["Y", 0.4687, 0.2988, 0.9036], ["O", 0.6668, 0.2642, 0.8911], ["Y", 0.2006, 0.141, 0.6067], ["O", 0.2649, 0.7043, 0.8073], ["O", 0.5194, 0.1661, 0.7843], ["O", 0.5882, 0.8142, 0.8828], ["O", 0.1172, 0.0982, 0.4743], ["O", 0.8302, 0.1566, 0.9363], ["O", 0.3682, 0.9705, 0.7682], ["Y", 0.8697, 0.2355, 0.7687], ["Y", 0.2001, 0.3136, 0.7432], ["O", 0.5958, 0.113, 0.4688], ["Y", 0.2683, 0.6551, 0.6111], ["Al", 0.0365, 0.0579, 0.5229], ["O", 0.3913, 0.5693, 0.6538], ["Y", 0.501, 0.8412, 0.5372], ["Al", 0.2535, 0.6429, 0.8562], ["Y", 0.9487, 0.6102, 0.8905], ["O", 0.5371, 0.7582, 0.7604], ["O", 0.0535, 0.2313, 0.9573], ["O", 0.6037, 0.8827, 0.6908], ["Al", 0.215, 0.4473, 0.9083], ["O", 0.8204, 0.6358, 0.7207], ["O", 0.6257, 0.5821, 0.8892], ["O", 0.6372, 0.7098, 0.9643], ["O", 0.2284, 0.5496, 0.948], ["Al", 0.1112, 0.4137, 0.6455], ["O", 0.1796, 0.8072, 0.5926], ["Al", 0.5906, 0.0167, 0.6669], ["Al", 0.0387, 0.0899, 0.8403], ["O", 0.7669, 0.1814, 0.5124], ["Y", 0.3624, 0.1004, 0.8195], ["Y", 0.2898, 0.6029, 0.5078], ["O", 0.3478, 0.5954, 0.7329], ["O", 0.2667, 0.805, 0.6973], ["O", 0.3976, 0.6852, 0.5539], ["Y", 0.6975, 0.4311, 0.8543], ["Y", 0.5569, 0.245, 0.7265], ["O", 0.0032, 0.2059, 0.5366], ["Y", 0.5434, 0.6217, 0.6037], ["O", 0.7264, 0.0754, 0.6695], ["O", 0.7225, 0.0872, 0.7567], ["O", 0.8762, 0.8866, 0.9751], ["Al", 0.3473, 0.4834, 0.6955], ["O", 0.4064, 0.3679, 0.7245], ["Y", 0.0922, 0.4064, 0.8281], ["Y", 0.0599, 0.3885, 0.5439], ["O", 0.0247, 0.999, 0.8859], ["O", 0.8292, 0.8817, 0.6259], ["O", 0.0964, 0.6729, 0.7415], ["Y", 0.4044, 0.4413, 0.7928], ["Y", 0.3402, 0.3707, 0.5614], ["O", 0.5653, 0.1882, 0.5568], ["Al", 0.8006, 0.0411, 0.7143], ["Al", 0.0383, 0.1768, 0.6823], ["Al", 0.6819, 0.1735, 0.9348], ["O", 0.2694, 0.0338, 0.9326], ["O", 0.8787, 0.3717, 0.9811], ["O", 0.3614, 0.921, 0.8619], ["O", 0.8357, 0.468, 0.8944], ["Al", 0.5994, 0.6315, 0.7824], ["O", 0.8082, 0.7531, 0.8933], ["O", 0.2852, 0.008, 0.6444], ["O", 0.0668, 0.4403, 0.8989], ["O", 0.9087, 0.0204, 0.558], ["O", 0.4419, 0.4778, 0.9243], ["O", 0.2176, 0.3215, 0.5117], ["O", 0.7789, 0.0108, 0.8574], ["Al", 0.389, 0.9272, 0.62], ["O", 0.2152, 0.4216, 0.6839], ["O", 0.486, 0.1247, 0.873], ["O", 0.4299, 0.9036, 0.4743], ["O", 0.4973, 0.084, 0.7016], ["O", 0.7518, 0.4243, 0.6412], ["O", 0.6627, 0.0217, 0.9434], ["O", 0.1406, 0.7009, 0.8856], ["O", 0.974, 0.0655, 0.792], ["Y", 0.454, 0.726, 0.6964], ["O", 0.2246, 0.5241, 0.5597], ["Al", 0.2328, 0.89, 0.5533], ["O", 0.103, 0.6055, 0.4815], ["Al", 0.8668, 0.1661, 0.554], ["O", 0.9275, 0.438, 0.4873], ["Al", 0.8183, 0.5185, 0.6078], ["O", 0.0904, 0.9143, 0.7332], ["O", 0.7022, 0.5253, 0.5723], ["Y", 0.8039, 0.2492, 0.6588], ["O", 0.2964, 0.2729, 0.7986], ["O", 0.423, 0.786, 0.6301], ["Y", 0.7704, 0.7765, 0.6781], ["O", 0.4884, 0.4479, 0.5853], ["O", 0.0209, 0.2299, 0.8615], ["O", 0.7335, 0.6587, 0.8044], ["O", 0.3653, 0.2102, 0.5951], ["O", 0.97, 0.7553, 0.5751], ["O", 0.0418, 0.0924, 0.6381], ["O", 0.5877, 0.504, 0.7545], ["Y", 0.5527, 0.9673, 0.7541], ["Y", 0.494, 0.957, 0.9098], ["O", 0.8364, 0.7287, 0.5037], ["O", 0.9108, 0.1441, 0.7076], ["O", 0.9902, 0.9336, 0.4906], ["Al", 0.4802, 0.559, 0.8785], ["Al", 0.1191, 0.7841, 0.7066], ["Y", 0.1641, 0.1715, 0.9112], ["Y", 0.2609, 0.9918, 0.714], ["Y", 0.8013, 0.5474, 0.5175], ["Al", 0.5002, 0.1583, 0.6052], ["O", 0.9845, 0.5569, 0.8266], ["O", 0.1583, 0.3327, 0.6011], ["O", 0.5846, 0.2411, 0.6389], ["O", 0.0353, 0.7777, 0.6608], ["Y", 0.9179, 0.6578, 0.7765], ["O", 0.213, 0.4804, 0.7784], ["Y", 0.8588, 0.98, 0.9144], ["O", 0.0042, 0.3185, 0.6654], ["Y", 0.9196, 0.315, 0.9157], ["Y", 0.0088, 0.9224, 0.6158], ["O", 0.2534, 0.494, 0.858]]}, "structure_after_r2scan": {"lattice_angstrom": [[11.782, 0.0, 0.0], [0.0, 11.782, 0.0], [0.0, 0.0, 32.619]], "sites_fractional": [["Ga", 0.0228, 0.992, 0.4431], ["In", 0.2102, 0.2278, 0.4607], ["Ga", 0.9984, 0.4983, 0.4518], ["In", 0.2856, 0.806, 0.4465], ["Ga", 0.4952, 0.9982, 0.4426], ["In", 0.7288, 0.2066, 0.454], ["Ga", 0.5131, 0.5086, 0.4554], ["In", 0.7326, 0.7256, 0.451], ["As", 0.1139, 0.3703, 0.4085], ["As", 0.3698, 0.1351, 0.4094], ["As", 0.124, 0.8684, 0.3985], ["As", 0.3905, 0.6324, 0.4092], ["As", 0.6153, 0.3647, 0.4115], ["As", 0.8879, 0.1209, 0.4074], ["As", 0.6204, 0.8691, 0.4046], ["As", 0.8857, 0.6245, 0.4057], ["Ga", 0.9996, 0.252, 0.3615], ["In", 0.2554, 0.0083, 0.3589], ["Ga", 0.9958, 0.7436, 0.3589], ["In", 0.2517, 0.5014, 0.3642], ["Ga", 0.4969, 0.2499, 0.363], ["In", 0.753, 0.0002, 0.3608], ["Ga", 0.4997, 0.7486, 0.3603], ["In", 0.7467, 0.4934, 0.3632], ["As", 0.1151, 0.125, 0.316], ["As", 0.385, 0.375, 0.316], ["As", 0.1151, 0.625, 0.316], ["As", 0.385, 0.875, 0.316], ["As", 0.6151, 0.125, 0.316], ["As", 0.885, 0.375, 0.316], ["As", 0.6151, 0.625, 0.316], ["As", 0.885, 0.875, 0.316], ["Ga", 0.0, 0.0, 0.2709], ["In", 0.25, 0.25, 0.2709], ["Ga", 0.0, 0.5, 0.2709], ["In", 0.25, 0.75, 0.2709], ["Ga", 0.5, 0.0, 0.2709], ["In", 0.75, 0.25, 0.2709], ["Ga", 0.5, 0.5, 0.2709], ["In", 0.75, 0.75, 0.2709], ["As", 0.1151, 0.375, 0.2257], ["As", 0.385, 0.125, 0.2257], ["As", 0.1151, 0.875, 0.2257], ["As", 0.385, 0.625, 0.2257], ["As", 0.6151, 0.375, 0.2257], ["As", 0.885, 0.125, 0.2257], ["As", 0.6151, 0.875, 0.2257], ["As", 0.885, 0.625, 0.2257], ["Ga", 0.0, 0.25, 0.1806], ["In", 0.25, 0.0, 0.1806], ["Ga", 0.0, 0.75, 0.1806], ["In", 0.25, 0.5, 0.1806], ["Ga", 0.5, 0.25, 0.1806], ["In", 0.75, 0.0, 0.1806], ["Ga", 0.5, 0.75, 0.1806], ["In", 0.75, 0.5, 0.1806], ["As", 0.1151, 0.125, 0.1354], ["As", 0.385, 0.375, 0.1354], ["As", 0.1151, 0.625, 0.1354], ["As", 0.385, 0.875, 0.1354], ["As", 0.6151, 0.125, 0.1354], ["As", 0.885, 0.375, 0.1354], ["As", 0.6151, 0.625, 0.1354], ["As", 0.885, 0.875, 0.1354], ["Ga", 0.0075, 0.9957, 0.092], ["In", 0.2405, 0.2576, 0.0879], ["Ga", 0.008, 0.4956, 0.0891], ["In", 0.2462, 0.7487, 0.0871], ["Ga", 0.4946, 0.0046, 0.0904], ["In", 0.7488, 0.2509, 0.0915], ["Ga", 0.4967, 0.5032, 0.0897], ["In", 0.7417, 0.7583, 0.0903], ["As", 0.1408, 0.4085, 0.0409], ["As", 0.3531, 0.098, 0.0448], ["As", 0.1037, 0.8685, 0.0416], ["As", 0.4104, 0.6472, 0.0415], ["As", 0.6053, 0.3721, 0.0441], ["As", 0.9096, 0.1425, 0.0537], ["As", 0.6319, 0.9066, 0.0448], ["As", 0.8744, 0.6253, 0.0479], ["Ga", 0.0043, 0.2832, 0.0086], ["In", 0.2606, 0.9246, 0.9873], ["Ga", 0.9542, 0.7608, 0.9985], ["In", 0.3717, 0.5614, 0.9695], ["Ga", 0.4947, 0.2156, 0.0158], ["In", 0.7978, 0.0186, 0.006], ["Ga", 0.5301, 0.786, 0.9973], ["In", 0.7666, 0.4784, 0.0036], ["O", 0.1416, 0.1286, 0.7094], ["O", 0.727, 0.2639, 0.817], ["O", 0.4929, 0.986, 0.6217], ["Y", 0.62, 0.3181, 0.5892], ["O", 0.8977, 0.465, 0.5738], ["Al", 0.6203, 0.0817, 0.5233], ["O", 0.9991, 0.2943, 0.7758], ["Y", 0.7078, 0.8175, 0.8314], ["O", 0.4238, 0.8721, 0.9704], ["Al", 0.1966, 0.5926, 0.7659], ["Y", 0.762, 0.831, 0.5656], ["O", 0.352, 0.9087, 0.5665], ["O", 0.3538, 0.6439, 0.8839], ["Al", 0.965, 0.641, 0.6266], ["O", 0.6396, 0.5858, 0.4761], ["Al", 0.9397, 0.904, 0.7665], ["O", 0.4782, 0.3816, 0.8536], ["O", 0.4029, 0.4674, 0.4902], ["O", 0.6304, 0.938, 0.5336], ["O", 0.6127, 0.729, 0.5713], ["O", 0.7828, 0.209, 0.5955], ["O", 0.533, 0.1939, 0.9631], ["O", 0.0662, 0.5317, 0.6332], ["Y", 0.6233, 0.1062, 0.8327], ["O", 0.831, 0.8783, 0.7265], ["O", 0.4625, 0.5756, 0.821], ["O", 0.2126, 0.7854, 0.5048], ["O", 0.2515, 0.2907, 0.9182], ["O", 0.5885, 0.6163, 0.6688], ["Al", 0.6324, 0.6894, 0.9092], ["Y", 0.4097, 0.7649, 0.8251], ["O", 0.5499, 0.9237, 0.8197], ["O", 0.9854, 0.6624, 0.9555], ["Y", 0.0169, 0.7417, 0.5192], ["O", 0.707, 0.2877, 0.7204], ["Y", 0.1609, 0.8817, 0.888], ["Al", 0.1277, 0.6651, 0.9401], ["O", 0.1348, 0.9951, 0.5575], ["O", 0.1909, 0.7922, 0.9506], ["O", 0.155, 0.0523, 0.8489], ["O", 0.8908, 0.7992, 0.8011], ["O", 0.827, 0.6045, 0.6407], ["Y", 0.6786, 0.4771, 0.7041], ["Y", 0.4384, 0.2727, 0.9062], ["O", 0.6457, 0.2352, 0.8946], ["Y", 0.174, 0.115, 0.6093], ["O", 0.2366, 0.6727, 0.8098], ["O", 0.4898, 0.1416, 0.7834], ["O", 0.5516, 0.7835, 0.8789], ["O", 0.1063, 0.0898, 0.4764], ["O", 0.7919, 0.1215, 0.9514], ["O", 0.3379, 0.9422, 0.7694], ["Y", 0.8385, 0.2066, 0.7708], ["Y", 0.1656, 0.2859, 0.7457], ["O", 0.5844, 0.1002, 0.4708], ["Y", 0.2364, 0.6365, 0.6134], ["Al", 0.0258, 0.0408, 0.5239], ["O", 0.357, 0.5406, 0.6547], ["Y", 0.4851, 0.8138, 0.5356], ["Al", 0.225, 0.6132, 0.8589], ["Y", 0.9153, 0.5804, 0.8935], ["O", 0.5122, 0.7339, 0.7641], ["O", 0.0332, 0.207, 0.9608], ["O", 0.5736, 0.8509, 0.6933], ["Al", 0.1825, 0.4227, 0.9136], ["O", 0.7866, 0.6092, 0.7244], ["O", 0.6016, 0.5566, 0.8885], ["O", 0.5974, 0.688, 0.962], ["O", 0.2028, 0.5377, 0.9488], ["Al", 0.0821, 0.3852, 0.6484], ["O", 0.1422, 0.777, 0.5809], ["Al", 0.5614, 0.9839, 0.6693], ["Al", 0.0028, 0.0631, 0.844], ["O", 0.7515, 0.1587, 0.5161], ["Y", 0.33, 0.0751, 0.8191], ["Y", 0.272, 0.5793, 0.5108], ["O", 0.3203, 0.563, 0.7355], ["O", 0.2415, 0.7734, 0.701], ["O", 0.3796, 0.661, 0.5568], ["Y", 0.675, 0.3984, 0.8588], ["Y", 0.526, 0.2148, 0.7235], ["O", 0.9859, 0.1843, 0.5405], ["Y", 0.5162, 0.5944, 0.6035], ["O", 0.6937, 0.0469, 0.6746], ["O", 0.6959, 0.054, 0.7608], ["O", 0.869, 0.8773, 0.9776], ["Al", 0.3169, 0.4545, 0.6966], ["O", 0.3803, 0.3392, 0.7245], ["Y", 0.0603, 0.3784, 0.8317], ["Y", 0.039, 0.3713, 0.5453], ["O", 0.9888, 0.9709, 0.8888], ["O", 0.8068, 0.8551, 0.6295], ["O", 0.0682, 0.6428, 0.7442], ["Y", 0.3814, 0.4088, 0.7917], ["Y", 0.3107, 0.3469, 0.5703], ["O", 0.5439, 0.1598, 0.5594], ["Al", 0.7728, 0.0103, 0.7176], ["Al", 0.0111, 0.1442, 0.685], ["Al", 0.6491, 0.1353, 0.9347], ["O", 0.245, 0.0093, 0.9319], ["O", 0.8765, 0.3563, 0.9863], ["O", 0.3244, 0.8935, 0.8601], ["O", 0.8029, 0.4401, 0.9048], ["Al", 0.5723, 0.604, 0.7844], ["O", 0.7744, 0.7396, 0.895], ["O", 0.255, 0.9724, 0.644], ["O", 0.0342, 0.4152, 0.9049], ["O", 0.8968, 0.9926, 0.5601], ["O", 0.4268, 0.4554, 0.9266], ["O", 0.2039, 0.3112, 0.5151], ["O", 0.759, 0.9848, 0.8537], ["Al", 0.3667, 0.9, 0.6205], ["O", 0.1841, 0.3925, 0.6876], ["O", 0.4471, 0.1079, 0.873], ["O", 0.4207, 0.8911, 0.4743], ["O", 0.4617, 0.0498, 0.7021], ["O", 0.726, 0.3928, 0.6431], ["O", 0.6282, 0.9911, 0.9266], ["O", 0.1092, 0.6777, 0.8856], ["O", 0.9474, 0.0363, 0.7944], ["Y", 0.4271, 0.6953, 0.6978], ["O", 0.2038, 0.5044, 0.5645], ["Al", 0.2182, 0.8711, 0.5502], ["O", 0.0824, 0.5855, 0.4888], ["Al", 0.8509, 0.138, 0.5574], ["O", 0.9077, 0.4251, 0.4896], ["Al", 0.7921, 0.4895, 0.6106], ["O", 0.0635, 0.8841, 0.7352], ["O", 0.6793, 0.4993, 0.5742], ["Y", 0.7772, 0.2182, 0.6617], ["O", 0.2683, 0.2463, 0.7997], ["O", 0.3912, 0.7588, 0.6332], ["Y", 0.7396, 0.7476, 0.6801], ["O", 0.4675, 0.418, 0.5872], ["O", 0.988, 0.2034, 0.8667], ["O", 0.7048, 0.633, 0.8073], ["O", 0.341, 0.1813, 0.5998], ["O", 0.9339, 0.7206, 0.5795], ["O", 0.0173, 0.0605, 0.641], ["O", 0.5591, 0.4793, 0.7555], ["Y", 0.521, 0.9423, 0.7559], ["Y", 0.4596, 0.9355, 0.9057], ["O", 0.8242, 0.7178, 0.507], ["O", 0.8832, 0.1126, 0.7104], ["O", 0.9867, 0.917, 0.4916], ["Al", 0.4575, 0.5302, 0.8762], ["Al", 0.0941, 0.7539, 0.7092], ["Y", 0.1397, 0.1484, 0.9126], ["Y", 0.2355, 0.9623, 0.7141], ["Y", 0.7841, 0.5361, 0.521], ["Al", 0.4775, 0.1313, 0.6075], ["O", 0.9433, 0.5224, 0.8308], ["O", 0.1343, 0.3082, 0.6042], ["O", 0.559, 0.2149, 0.642], ["O", 0.0218, 0.7467, 0.6609], ["Y", 0.8873, 0.6281, 0.779], ["O", 0.1834, 0.4511, 0.7823], ["Y", 0.8159, 0.9321, 0.9127], ["O", 0.9786, 0.2866, 0.6689], ["Y", 0.891, 0.2834, 0.9224], ["Y", 0.985, 0.8923, 0.6173], ["O", 0.2183, 0.4655, 0.8629]]}, "definitions": "The barrier for holes is the channel's valence edge less the insulator's, and that for electrons is the insulator's conduction edge less the channel's. By our own rule, the glass's valence edge passes over one filled level for every 20 anions, which in oxides usually puts it 0.2 to 0.7 eV under the highest, and with nitrogen can put it further. Its conduction edge passes over up to as many empty levels that are spread over fewer than ten atoms.", "run_times": ["r²SCAN and HSE06 on the channel's crystal in our DFT code (8 atoms): 279 s on 16 vCPUs (AMD EPYC).", "melt, quench and vibrations of the glass with PET-MAD, 6 runs (105 atoms): 1,989 to 2,184 s each on 4 vCPUs (AMD EPYC).", "r²SCAN relaxation of the glass in our DFT code, 6 runs (105 atoms): 94 to 702 s each on 16 vCPUs (AMD EPYC, Intel Xeon).", "levels of the glass in our DFT code, once with HSE06 and twice with dielectric-dependent PBE0, 6 runs (105 atoms): 182 to 399 s each on 16 vCPUs (AMD EPYC, Intel Xeon).", "melt and quench of the insulator on the channel with PET-MAD, 10 runs (250 atoms): 580 to 1,477 s each on 16 vCPUs (AMD EPYC, Intel Xeon).", "r²SCAN relaxation of the stack in our DFT code, 10 runs (250 atoms): 244 to 751 s each on 16 vCPUs (AMD EPYC, Intel Xeon)."]}